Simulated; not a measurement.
{"formula": "Rb2AgSbCl6", "space_group": "P2_1/c", "property": "orbital make-up of the electronic states", "method": {"name": "r²SCAN+rVV10, with Löwdin's projections of the states", "program": "our DFT code", "known_error": "In our tests on 61 crystals, our DFT code and VASP agreed within 0.05 eV on a centre and 1 point on a share nine times in ten, but another choice of orbitals often changes a share by 10 to 60% of itself, and typically moves a centre by 0.1 eV, or by 0.3 for an early metal's d and 0.7 for a metal's p."}, "notes": ["Our DFT code projects the states on free atoms' orbitals, made orthogonal by Löwdin's method, and our own script averages over energy, so counts and shares are approximate.", "A shell's centre is the mean energy of the middle 80% of its filled states, over all its element's atoms, and its marks are the means around their 10% and 90% points. Its count includes its share of the bonds, so a formally empty shell has one too.", "Energies are from the valence-band top, and states are counted down to −12 eV, or −17 for Rb 4p, Sb 5s, Sb 5p and Cl 3p. A shell may have gaps between its marks, so its centre is a mean and needn't be a level. Weight in a distant band can pull a mark far out, and the centre too.", "The shares of the highest filled and the lowest empty state are means over any states that are degenerate with them. Those within 0.3 eV can differ, since a flatter band nearby can outweigh that state.", "The rest of the states lies in shells that aren't named, such as most elements' outer s, or in no orbital, as between the atoms. Most metals' empty p shells aren't projected on, so their neighbours' counts and shares take in part of that weight.", "These states are calculated without spin–orbit coupling, which would split Rb 4p and Sb 5p.", "The remaining notes are on the crystal's structure and ground state.", "r²SCAN+rVV10 puts Cu's and Ag's filled d levels too high, so such a compound's gap is typically 1 to 2 eV too narrow, and can close."], "structure": {"cell": {"a": 7.263, "b": 7.487, "c": 12.738, "beta": 124.33}, "sites": [["Rb", "4e", 0.233, 0.0568, 0.7496], ["Ag", "2a", 0, 0, 0], ["Sb", "2d", 0.5, 0, 0.5], ["Cl", "4e", 0.1706, 0.2019, 0.4668], ["Cl", "4e", 0.2698, 0.7065, 0.47], ["Cl", "4e", 0.3137, 0.0031, 0.2515]], "relaxed_in": "r²SCAN+rVV10", "starting_structure": "a calculated one from the Open Quantum Materials Database"}, "values": {"filled_shells": {"Rb 4p": {"electrons_per_atom": 6.0, "centre_eV": -10.41, "lower_mark_eV": -10.5, "upper_mark_eV": -10.4}, "Ag 4d": {"electrons_per_atom": 9.9, "centre_eV": -2.68, "lower_mark_eV": -4.2, "upper_mark_eV": -1.4}, "Sb 5s": {"electrons_per_atom": 1.9, "centre_eV": -7.95, "lower_mark_eV": -12.7, "upper_mark_eV": -1.0}, "Sb 5p": {"electrons_per_atom": 2.0, "centre_eV": null, "lower_mark_eV": null, "upper_mark_eV": -2.7}, "Cl 3p": {"electrons_per_atom": 5.6, "centre_eV": -3.23, "lower_mark_eV": -5.0, "upper_mark_eV": -2.0}}, "shares_within_0.3_eV_of_the_valence_band_top_percent": {"Cl 3p": 58, "Ag 4d": 25, "Sb 5s": 15, "Sb 5p": 1, "the rest": 2}, "shares_within_0.3_eV_of_the_conduction_band_bottom_percent": {"Sb 5p": 51, "Cl 3p": 13, "the rest": 36}, "shares_of_the_highest_filled_state_percent": {"Cl 3p": 58, "Ag 4d": 25, "Sb 5s": 15, "the rest": 2}, "shares_of_the_lowest_empty_state_percent": {"Sb 5p": 52, "Cl 3p": 10, "the rest": 38}}, "ground_state": {"method": "r²SCAN+rVV10", "program": "our DFT code", "energy_above_hull_meV_per_atom": 3, "magnetic_order": "none"}, "notes_on_the_results": {"notes": ["Part of Sb 5p lies far down, among the s bands, which pull its lower mark down to −15.6 eV, and can pull its centre too, which comes out at −6.26 eV, so neither is given as a value.", "The highest energy at which Rb 4p holds most of the states is −10.33 eV, and the next band begins 0.75 eV above that."]}, "run_times": {"this_property": ["Our DFT code, r²SCAN+rVV10 single point with density of states (20 atoms, 48 k-points, 384-point k-mesh for the density of states): 2.2 min on 16 vCPUs (Intel Xeon)."]}}